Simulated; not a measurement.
{"material": "ErAu₂ on AlGaN₂(0001)", "family": "contacts to nitride semiconductors", "design": {"semiconductor": "AlGaN2", "face": "(0001)", "contact": "ErAu2"}, "name": "ErAu₂ on AlGaN₂(0001)", "semiconductor": "AlGaN2", "semiconductor_face": "(0001)", "contact": "ErAu2", "contact_structure": "relaxed from COD 1510393", "contact_space_group": "I4/mmm", "spin": "none, so any magnetic order is left out", "terminating_element": null, "segregated_element": null, "method": "Periodic cells of alternating semiconductor and contact, each with two interfaces and its own orientation of the contact, which takes the strain. The learned potential PET-MAD chose each cell's endings and arrangement. Our DFT code then relaxed all but the semiconductor's middle in r²SCAN (PAW, 480 eV). A barrier joins r²SCAN's Fermi level to the bulk's HSE06 band edges through the electrostatic potential in that middle, with spin–orbit coupling in the valence edge. It is the named face's, and the interface energy is the mean of that face's and the opposite one's. The interface energy is against the bulk semiconductor and the strained contact, whose strain energy is the learned potential's, at the chemical potentials given, which are in the middle of any range that is left free, and against the pure element for any added atoms. That with no reservoir has each cell at the potentials that favour it least, of those that the two crystals allow with the difference between the two mixed elements held as given. A relaxation has settled once its forces are under 0.12 eV/Å and the next step promises under 0.03 eV, or once they are under 0.35 eV/Å and two steps have gained under 0.03 eV.", "check_against_measurements": {"summary": "This method failed its comparison with measurements on such contacts. Against published electron barriers of 13 contacts on GaN and AlN, it was 1.16 eV off (root mean square), though studies of n-type and p-type layers differ by more than that among themselves. Within one study, the difference between two contacts was 1.00 eV off, which is worse than the 0.42 eV of predicting none. AlGaN₂, BN, most compounds and interface energies are unchecked. That comparison came before the search was made to favour stoichiometric faces, and a rerun of most of its cases was still worse than predicting none. The calculated gaps of GaN and AlN are 3.15 and 5.61 eV, against a measured 3.43 (Liu et al., MRS Proceedings) and 6.02 (Physical Review B 82, 075208, 2010). So these values are this method's, and aren't known to be a real contact's.", "properties": {}}, "known_limit": "Where our DFT code holds a lanthanide's 4f shell in the core, it uses pslibrary's PAW files with an added f projector. That projector was set by agreement with VASP, so a repeat in VASP isn't wholly independent.", "notes": ["across this face the ordered alloy is a stack of pure planes, and each face is tried with only three of its four endings, so which parent compound's layer the contact meets, and a surplus of up to a plane, needn't be a preference", "on this polar face the barrier is rough, as the potential's slope in the semiconductor's middle is followed in a straight line to the face", "the 4f electrons of Er are held in the core, as for a trivalent atom", "every interface is clean and at 0 K; the search lets the outer 3 to 4 Å of each crystal mix, which for a reactive metal can take up most or all of the contact, as that may be only 11 Å thick", "the search is short and can miss the lowest arrangement, and the barriers have no image lowering or band bending", "the k-mesh is shifted to leave out the zone's centre, so states at a band's very edge aren't sampled; a negative barrier means that the Fermi level lies in the band, and its size is rough", "VASP supplied the band edges' small steps from the k-mesh to the true extrema, and the spin–orbit shift", "the learned potential was given Y in place of Er", "the two mixed elements' chemical potentials differ as the energies of formation of AlN and GaN do, or as nearly as the contact allows", "in choosing the cells, any more or less N than a stoichiometric face has was priced at whichever end of the semiconductor's range of chemical potentials favours it least", "AlGaN₂ is an ordered crystal, which stands for the alloy with equal parts", "the search could add or remove outer atoms, so the element that meets the contact needn't be the one that usually ends this face"], "electron_barrier_eV": 1.83, "hole_barrier_eV": 2.36, "hse06_band_gap_eV": 4.18, "interface_energy_J_per_m2": 1.15, "interface_energy_with_no_reservoir_J_per_m2": 2.37, "values_are": "means over the cells", "cells_without_a_result": 0, "barrier_standard_error_eV": 0.4, "barrier_standard_error_is": "from these cells' scatter", "chemical_potentials_against_the_elements_eV": {"Al": -2.6, "Ga": -0.65, "N": -0.65, "Er": -1.45, "Au": -0.73}, "cells": [{"contact_face": "(001)", "contact_strains_percent": [4.6, 0.6], "area_angstrom2": 42.8, "formula": "Al20Au18Er13Ga23N45", "electron_barrier_eV": 1.43, "hole_barrier_eV": 2.75, "interface_energy_J_per_m2": 1.17, "rough_electron_barrier_at_the_opposite_face_eV": 1.47, "depth_of_the_deepest_atom_whose_bonding_differs_from_the_bulks_angstrom": 5.1, "k_mesh": [6, 4, 1], "largest_force_eV_per_angstrom": 0.056, "relaxation_settled": true, "thickest_mixed_layer_angstrom": 0.6, "contact_atoms": 31, "contact_atoms_over_3.6_angstrom_from_the_semiconductors": 20, "structure_from_the_learned_potential": {"lattice_angstrom": [[0.0, 5.448, 0.0], [-7.864, -2.724, 0.0], [-1.054, 0.181, 38.943]], "species": ["Au", "Au", "Au", "Au", "Au", "Au", "Er", "Er", "Er", "N", "N", "N", "N", "N", "Ga", "Ga", "Ga", "Ga", "Ga", "N", "N", "N", "N", "N", "Al", "Al", "Al", "Al", "Al", "N", "N", "N", "N", "N", "Ga", "Ga", "Ga", "Ga", "Ga", "N", "N", "N", "N", "N", "Al", "Al", "Al", "Al", "Al", "N", "N", "N", "N", "N", "Ga", "Ga", "Ga", "Ga", "Ga", "N", "N", "N", "N", "N", "Al", "Al", "Al", "Al", "Al", "N", "N", "N", "N", "N", "Ga", "Ga", "Ga", "Ga", "Ga", "Al", "Al", "N", "N", "N", "N", "Al", "Al", "N", "Al", "N", "N", "N", "Ga", "Ga", "Er", "Ga", "N", "N", "Er", "Au", "Er", "Er", "Au", "Au", "Au", "Au", "Au", "Er", "Er", "Er", "Au", "Au", "Au", "Au", "Au", "Au", "Er", "Er", "Er"], "cartesian_positions_angstrom": [[-3.625, 1.265, -15.492], [-1.033, 3.983, -15.493], [-6.264, -1.523, -15.424], [-6.256, 1.107, -13.938], [-1.016, 1.276, -13.941], [-3.645, 4.015, -13.932], [-3.677, 1.273, -12.462], [-0.976, 3.98, -12.463], [-6.272, -1.661, -12.316], [-7.854, 2.68, -10.673], [-4.726, 2.686, -10.669], [-6.294, -0.102, -10.603], [-1.603, 2.802, -10.541], [-3.121, 0.085, -10.531], [-6.289, 1.728, -9.924], [-0.06, 1.795, -9.883], [-4.66, -0.922, -9.878], [-1.595, 4.617, -9.767], [-3.127, 1.896, -9.758], [-6.29, 1.803, -7.955], [-0.011, 1.805, -7.931], [-4.707, -0.919, -7.928], [-1.568, 4.554, -7.862], [-3.149, 1.832, -7.856], [-6.291, -0.008, -7.344], [-7.844, 2.724, -7.311], [-4.738, 2.724, -7.308], [-3.156, 0.002, -7.288], [-1.561, 2.726, -7.288], [-6.292, -0.0, -5.458], [-3.151, 0.0, -5.422], [-4.727, 2.725, -5.435], [0.006, 0.001, -5.437], [-1.569, 2.725, -5.422], [-7.857, -0.908, -4.752], [-4.726, -0.907, -4.752], [-6.292, 1.81, -4.752], [-1.57, 4.545, -4.75], [-3.149, 1.821, -4.75], [-7.864, -0.908, -2.798], [-4.718, -0.908, -2.798], [-6.291, 1.816, -2.798], [-1.573, 4.54, -2.798], [-3.145, 1.816, -2.798], [-6.291, 0.0, -2.226], [-3.145, 0.0, -2.226], [-4.718, 2.724, -2.226], [0.0, 0.0, -2.226], [-1.573, 2.724, -2.226], [-6.291, 0.0, -0.334], [-3.145, 0.0, -0.334], [-4.718, 2.724, -0.334], [0.0, 0.0, -0.334], [-1.573, 2.724, -0.334], [-7.864, -0.908, 0.334], [-4.718, -0.908, 0.334], [-6.291, 1.816, 0.334], [-1.573, 4.54, 0.334], [-3.145, 1.816, 0.334], [-7.864, -0.908, 2.3], [-4.718, -0.908, 2.3], [-6.291, 1.816, 2.3], [-1.573, 4.54, 2.3], [-3.145, 1.816, 2.3], [-6.291, 0.0, 2.872], [-3.145, 0.0, 2.872], [-4.718, 2.724, 2.872], [0.0, 0.0, 2.872], [-1.573, 2.724, 2.872], [-6.329, 0.019, 4.773], [-3.101, 0.022, 4.762], [-4.722, 2.738, 4.765], [0.004, -0.022, 4.798], [-1.587, 2.712, 4.8], [-7.884, -0.936, 5.413], [-4.708, -0.881, 5.459], [-6.265, 1.84, 5.444], [-1.563, 4.515, 5.44], [-3.179, 1.833, 5.442], [-6.133, -0.159, 7.57], [-3.366, -0.181, 7.601], [-3.211, 1.72, 7.45], [-6.244, 1.729, 7.46], [-7.818, -1.023, 7.436], [-1.644, 4.422, 7.506], [-7.849, 2.568, 8.056], [-1.589, 2.533, 8.02], [-4.788, -0.92, 8.628], [-4.715, 2.544, 8.33], [-7.695, 2.455, 9.938], [-1.572, 2.264, 9.895], [-4.548, 2.438, 10.224], [-7.882, -1.25, 10.554], [-4.804, -1.081, 10.527], [-1.564, 4.216, 10.983], [-3.042, 1.68, 11.108], [-3.43, -0.161, 11.435], [-6.432, -0.58, 11.539], [-6.162, 1.732, 11.507], [-0.467, 4.807, 13.696], [-3.393, -0.292, 13.692], [-7.08, -0.742, 13.806], [-2.184, 2.405, 13.424], [-5.187, 2.066, 14.291], [-4.896, -1.189, 16.061], [-1.932, 1.387, 15.978], [0.543, 4.021, 16.15], [-4.67, 1.464, 17.412], [-2.097, 4.128, 17.415], [0.514, 1.379, 17.599], [-2.112, 1.412, 18.97], [0.547, 4.123, 19.04], [-4.669, -1.279, 18.985], [-4.707, 1.431, 20.465], [-2.067, 4.145, 20.458], [0.553, 1.408, 20.54], [0.547, 4.13, 22.008], [-4.693, -1.297, 21.983], [-2.076, 1.422, 21.966]]}, "structure_relaxed_in_r2scan": {"lattice_angstrom": [[0.0, 5.448, 0.0], [-7.864, -2.724, 0.0], [-1.042, 0.213, 38.581]], "species": ["Au", "Au", "Au", "Au", "Au", "Au", "Er", "Er", "Er", "N", "N", "N", "N", "N", "Ga", "Ga", "Ga", "Ga", "Ga", "N", "N", "N", "N", "N", "Al", "Al", "Al", "Al", "Al", "N", "N", "N", "N", "N", "Ga", "Ga", "Ga", "Ga", "Ga", "N", "N", "N", "N", "N", "Al", "Al", "Al", "Al", "Al", "N", "N", "N", "N", "N", "Ga", "Ga", "Ga", "Ga", "Ga", "N", "N", "N", "N", "N", "Al", "Al", "Al", "Al", "Al", "N", "N", "N", "N", "N", "Ga", "Ga", "Ga", "Ga", "Ga", "Al", "Al", "N", "N", "N", "N", "Al", "Al", "N", "Al", "N", "N", "N", "Ga", "Ga", "Er", "Ga", "N", "N", "Er", "Au", "Er", "Er", "Au", "Au", "Au", "Au", "Au", "Er", "Er", "Er", "Au", "Au", "Au", "Au", "Au", "Au", "Er", "Er", "Er"], "cartesian_positions_angstrom": [[-3.61, 1.18, -15.417], [-1.016, 3.897, -15.424], [-6.261, -1.573, -15.335], [-6.271, 1.075, -13.811], [-1.028, 1.283, -13.81], [-3.647, 4.018, -13.81], [-3.686, 1.276, -12.452], [-0.987, 3.994, -12.452], [-6.279, -1.64, -12.318], [-7.848, 2.679, -10.637], [-4.73, 2.683, -10.639], [-6.292, -0.115, -10.557], [-1.596, 2.816, -10.514], [-3.123, 0.095, -10.51], [-6.289, 1.724, -9.934], [-0.061, 1.792, -9.889], [-4.657, -0.928, -9.886], [-1.591, 4.621, -9.773], [-3.128, 1.9, -9.769], [-6.29, 1.803, -7.929], [-0.014, 1.804, -7.906], [-4.705, -0.919, -7.905], [-1.57, 4.557, -7.846], [-3.148, 1.834, -7.844], [-6.291, -0.01, -7.355], [-7.845, 2.723, -7.318], [-4.737, 2.724, -7.316], [-3.155, 0.005, -7.299], [-1.562, 2.729, -7.299], [-6.291, -0.002, -5.445], [-3.15, 0.002, -5.411], [-4.725, 2.724, -5.422], [0.007, -0.0, -5.423], [-1.568, 2.726, -5.411], [-7.857, -0.909, -4.761], [-4.725, -0.908, -4.761], [-6.291, 1.808, -4.761], [-1.57, 4.544, -4.759], [-3.148, 1.82, -4.759], [-7.864, -0.908, -2.798], [-4.718, -0.908, -2.798], [-6.291, 1.816, -2.798], [-1.573, 4.54, -2.798], [-3.145, 1.816, -2.798], [-6.291, 0.0, -2.226], [-3.145, 0.0, -2.226], [-4.718, 2.724, -2.226], [0.0, 0.0, -2.226], [-1.573, 2.724, -2.226], [-6.291, 0.0, -0.334], [-3.145, 0.0, -0.334], [-4.718, 2.724, -0.334], [0.0, 0.0, -0.334], [-1.573, 2.724, -0.334], [-7.864, -0.908, 0.334], [-4.718, -0.908, 0.334], [-6.291, 1.816, 0.334], [-1.573, 4.54, 0.334], [-3.145, 1.816, 0.334], [-7.864, -0.908, 2.3], [-4.718, -0.908, 2.3], [-6.291, 1.816, 2.3], [-1.573, 4.54, 2.3], [-3.145, 1.816, 2.3], [-6.291, 0.0, 2.872], [-3.145, 0.0, 2.872], [-4.718, 2.724, 2.872], [0.0, 0.0, 2.872], [-1.573, 2.724, 2.872], [-6.332, 0.022, 4.749], [-3.093, 0.024, 4.743], [-4.719, 2.742, 4.757], [0.003, -0.02, 4.79], [-1.584, 2.715, 4.792], [-7.878, -0.934, 5.421], [-4.706, -0.87, 5.473], [-6.264, 1.836, 5.448], [-1.566, 4.517, 5.451], [-3.177, 1.831, 5.448], [-6.134, -0.154, 7.599], [-3.366, -0.17, 7.634], [-3.205, 1.727, 7.448], [-6.247, 1.735, 7.453], [-7.81, -1.027, 7.429], [-1.648, 4.418, 7.506], [-7.849, 2.573, 8.084], [-1.576, 2.525, 8.048], [-4.79, -0.903, 8.64], [-4.716, 2.556, 8.34], [-7.696, 2.425, 9.942], [-1.558, 2.243, 9.904], [-4.564, 2.411, 10.214], [-7.937, -1.326, 10.72], [-4.803, -1.107, 10.546], [-1.545, 4.183, 10.969], [-3.047, 1.671, 11.092], [-3.386, -0.188, 11.397], [-6.413, -0.575, 11.551], [-6.171, 1.685, 11.455], [-0.419, 4.836, 13.604], [-3.333, -0.254, 13.62], [-7.048, -0.746, 13.759], [-2.198, 2.459, 13.392], [-5.154, 2.025, 14.206], [-4.869, -1.23, 15.918], [-1.905, 1.317, 15.9], [0.555, 3.972, 16.028], [-4.665, 1.406, 17.284], [-2.075, 4.09, 17.269], [0.537, 1.337, 17.479], [-2.104, 1.36, 18.781], [0.56, 4.052, 18.844], [-4.638, -1.355, 18.792], [-4.673, 1.371, 20.282], [-2.042, 4.095, 20.279], [0.584, 1.365, 20.372], [0.574, 4.101, 21.773], [-4.664, -1.343, 21.752], [-2.045, 1.38, 21.741]]}}, {"contact_face": "(110)", "contact_strains_percent": [5.6, 4.6], "area_angstrom2": 25.7, "formula": "Al12Au10Er7Ga14N27", "electron_barrier_eV": 2.22, "hole_barrier_eV": 1.96, "interface_energy_J_per_m2": 1.13, "rough_electron_barrier_at_the_opposite_face_eV": 1.66, "k_mesh": [6, 6, 1], "largest_force_eV_per_angstrom": 0.107, "relaxation_settled": true, "thickest_mixed_layer_angstrom": 0.0, "contact_atoms": 17, "contact_atoms_over_3.6_angstrom_from_the_semiconductors": 12, "structure_from_the_learned_potential": {"lattice_angstrom": [[0.0, 5.448, 0.0], [-4.718, -2.724, 0.0], [-1.465, 0.783, 38.482]], "species": ["Er", "Au", "Au", "Au", "Er", "Au", "Er", "N", "N", "N", "Ga", "Ga", "Ga", "N", "N", "N", "Al", "Al", "Al", "N", "N", "N", "Ga", "Ga", "Ga", "N", "N", "N", "Al", "Al", "Al", "N", "N", "N", "Ga", "Ga", "Ga", "N", "N", "N", "Al", "Al", "Al", "N", "N", "N", "Ga", "Ga", "Ga", "Al", "N", "N", "N", "Al", "Al", "N", "N", "Ga", "Ga", "Er", "N", "Au", "Er", "Au", "Er", "Au", "Au", "Er", "Au", "Au"], "cartesian_positions_angstrom": [[-3.09, -1.796, -17.266], [0.049, 3.664, -17.262], [-1.512, 0.926, -17.264], [-2.288, 2.291, -14.676], [-0.722, -0.427, -14.778], [-3.87, -0.418, -14.68], [-3.128, 3.641, -12.006], [-4.669, -2.695, -10.592], [-3.142, -0.067, -10.549], [-1.63, 2.759, -10.548], [-3.146, 1.732, -9.849], [-0.073, 1.859, -9.849], [-1.502, -0.868, -9.833], [-3.148, 1.805, -7.899], [-1.556, 4.548, -7.89], [-0.009, 1.818, -7.899], [-4.71, -2.72, -7.308], [-1.578, 2.725, -7.317], [-3.146, -0.006, -7.316], [-3.145, -0.001, -5.431], [0.002, 0.003, -5.426], [-1.575, 2.725, -5.432], [-4.719, -0.905, -4.758], [-1.572, 4.54, -4.759], [-3.145, 1.816, -4.758], [-4.718, -0.908, -2.798], [-1.573, 4.54, -2.798], [-3.145, 1.816, -2.798], [-3.145, 0.0, -2.226], [0.0, 0.0, -2.226], [-1.573, 2.724, -2.226], [-3.145, 0.0, -0.334], [0.0, 0.0, -0.334], [-1.573, 2.724, -0.334], [-4.718, -0.908, 0.334], [-1.573, 4.54, 0.334], [-3.145, 1.816, 0.334], [-4.718, -0.908, 2.3], [-1.573, 4.54, 2.3], [-3.145, 1.816, 2.3], [-3.145, 0.0, 2.872], [0.0, 0.0, 2.872], [-1.573, 2.724, 2.872], [-3.151, -0.0, 4.769], [-0.002, 0.004, 4.769], [-1.57, 2.723, 4.858], [-4.678, -0.93, 5.417], [-1.575, 4.586, 5.4], [-3.186, 1.796, 5.399], [-1.577, 2.726, 7.51], [-3.163, 1.811, 7.395], [-4.7, -0.92, 7.458], [-1.579, 4.556, 7.394], [-3.123, 0.019, 8.049], [-4.726, 2.693, 8.047], [-3.036, 0.095, 9.886], [-4.747, 2.583, 9.884], [-1.579, 4.745, 10.873], [-3.32, 1.725, 10.852], [-4.659, -0.941, 11.038], [-1.872, 2.897, 11.186], [-3.642, 0.366, 13.436], [-2.133, 3.044, 13.463], [-0.541, 0.23, 13.435], [-4.563, -1.017, 16.055], [-3.03, 1.698, 16.069], [-1.381, 4.444, 16.07], [-2.199, 0.353, 18.65], [-0.608, 3.076, 18.644], [-3.784, 3.082, 18.64]]}, "structure_relaxed_in_r2scan": {"lattice_angstrom": [[0.0, 5.448, 0.0], [-4.718, -2.724, 0.0], [-1.429, 0.764, 37.996]], "species": ["Er", "Au", "Au", "Au", "Er", "Au", "Er", "N", "N", "N", "Ga", "Ga", "Ga", "N", "N", "N", "Al", "Al", "Al", "N", "N", "N", "Ga", "Ga", "Ga", "N", "N", "N", "Al", "Al", "Al", "N", "N", "N", "Ga", "Ga", "Ga", "N", "N", "N", "Al", "Al", "Al", "N", "N", "N", "Ga", "Ga", "Ga", "Al", "N", "N", "N", "Al", "Al", "N", "N", "Ga", "Ga", "Er", "N", "Au", "Er", "Au", "Er", "Au", "Au", "Er", "Au", "Au"], "cartesian_positions_angstrom": [[-3.114, -1.797, -17.067], [-0.017, 3.655, -17.08], [-1.501, 0.925, -17.08], [-2.335, 2.278, -14.55], [-0.75, -0.432, -14.643], [-3.878, -0.418, -14.549], [-3.13, 3.642, -11.963], [-4.668, -2.695, -10.594], [-3.138, -0.068, -10.532], [-1.628, 2.764, -10.534], [-3.145, 1.73, -9.851], [-0.074, 1.859, -9.85], [-1.496, -0.864, -9.83], [-3.15, 1.806, -7.892], [-1.558, 4.548, -7.88], [-0.012, 1.816, -7.892], [-4.712, -2.721, -7.306], [-1.578, 2.725, -7.317], [-3.148, -0.006, -7.317], [-3.146, -0.002, -5.426], [0.003, 0.001, -5.42], [-1.575, 2.724, -5.426], [-4.719, -0.907, -4.756], [-1.573, 4.54, -4.757], [-3.145, 1.814, -4.756], [-4.718, -0.908, -2.798], [-1.573, 4.54, -2.798], [-3.145, 1.816, -2.798], [-3.145, 0.0, -2.226], [0.0, 0.0, -2.226], [-1.573, 2.724, -2.226], [-3.145, 0.0, -0.334], [0.0, 0.0, -0.334], [-1.573, 2.724, -0.334], [-4.718, -0.908, 0.334], [-1.573, 4.54, 0.334], [-3.145, 1.816, 0.334], [-4.718, -0.908, 2.3], [-1.573, 4.54, 2.3], [-3.145, 1.816, 2.3], [-3.145, 0.0, 2.872], [0.0, 0.0, 2.872], [-1.573, 2.724, 2.872], [-3.135, -0.01, 4.766], [0.014, -0.005, 4.767], [-1.556, 2.714, 4.759], [-4.707, -0.914, 5.437], [-1.559, 4.527, 5.422], [-3.126, 1.809, 5.421], [-1.554, 2.712, 7.986], [-3.109, 1.803, 7.376], [-4.694, -0.92, 7.412], [-1.546, 4.514, 7.377], [-3.103, -0.01, 7.952], [-4.688, 2.693, 7.944], [-3.013, 0.019, 9.822], [-4.67, 2.602, 9.807], [-1.51, 4.552, 10.569], [-3.136, 1.76, 10.578], [-4.632, -0.962, 10.869], [-1.602, 2.738, 9.911], [-3.874, 0.485, 13.332], [-2.237, 3.071, 13.458], [-0.706, 0.283, 13.304], [-4.581, -1.018, 15.855], [-3.046, 1.694, 15.902], [-1.383, 4.436, 15.898], [-2.188, 0.331, 18.415], [-0.523, 3.062, 18.403], [-3.851, 3.061, 18.397]]}}], "notes_on_the_results": {"notes": ["the search could add or remove atoms at the chemical potentials given, as if from a reservoir, and the interface energy includes what that gained; had the two crystals been their only source, with pure elements left over or the alloy's proportions shifted, the same cells would give 2.37 J/m², or less if those elements reacted in turn"]}, "run_times": ["structure search with the learned potential PET-MAD, 2 runs (70 to 119 atoms): 454 to 488 s each on 16 vCPUs (AMD EPYC).", "r²SCAN relaxation in our DFT code, 2 runs (70 to 119 atoms): 370 to 376 s each on 16 vCPUs (Intel Xeon).", "r²SCAN single point in our DFT code (119 atoms): 998 s on 16 vCPUs (Intel Xeon).", "r²SCAN single point in our DFT code (70 atoms): 106 s on 16 vCPUs (Intel Xeon)."]}